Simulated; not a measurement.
{"formula": "Y2InCl7", "space_group": "Pnma", "property": "lattice thermal conductivity", "of": {"temperature_K": 300}, "method": {"name": "harmonic phonons by finite displacements in r²SCAN+rVV10", "program": "Our DFT code for the forces and phonopy 4.13 for the interpolation, with our own scripts for the force constants and sums", "known_error": "In our tests of r²SCAN, 11 of 136 crystals with a measured structure had an imaginary mode, and in 7 crystals whose lowest mode was at 20i to 73i cm⁻¹, VASP's lay within 9 cm⁻¹ of it."}, "notes": ["The remaining notes are on the crystal's structure and ground state.", "The gap of a halide in r²SCAN+rVV10 is typically 25 to 35% too narrow, by our tests."], "values": {"conductivity_W_per_m_K": null}, "structure": {"cell": {"a": 12.439, "b": 6.867, "c": 12.61}, "sites": [["Y", "4c", 0.2336, 0.25, 0.0337], ["Y", "4c", 0.2488, 0.25, 0.3354], ["In", "4c", 0.039, 0.25, 0.6987], ["Cl", "4c", 0.4005, 0.25, 0.1812], ["Cl", "8d", 0.1113, 0.0098, 0.9139], ["Cl", "8d", 0.1268, 0.0084, 0.4539], ["Cl", "8d", 0.1696, 0.0026, 0.1871]], "relaxed_in": "r²SCAN+rVV10", "starting_structure": "a measured one from the Crystallography Open Database"}, "ground_state": {"method": "r²SCAN+rVV10", "program": "our DFT code", "energy_above_hull_meV_per_atom": 0, "magnetic_order": "none"}, "notes_on_the_results": {"notes": ["No conductivity was calculated, since the Boltzmann equation needs every phonon to be real.", "There are imaginary modes at 4 of the 8 wavevectors that were calculated. The lowest calculated mode is 18i cm⁻¹ at Γ. It has 50% of its kinetic energy on In, 38% on Cl and 12% on Y, and moves the atoms mostly along b. So the crystal would probably distort at 0 K, unless zero-point motion prevents it. Heat can make such a structure stable, which harmonic phonons can't show."]}, "run_times": {"this_property": ["Our DFT code, r²SCAN+rVV10 single point, 147 runs: from 16 s (40 atoms, 16 k-points) to 2.6 min (80 atoms, 8 k-points) on 16 vCPUs, summing to 87 min.", "Our DFT code, r²SCAN DFPT permittivity and Born charges with their ground state (40 atoms, 8 k-points, further k-points of its own for the field's response): 72 s on 16 vCPUs (AMD EPYC).", "phonopy, phonon spectrum and thermal properties from given force constants (40 atoms): 8 s on 4 vCPUs (AMD EPYC).", "phonopy, phonon density of states from given force constants (40 atoms): 4 s on 4 vCPUs (AMD EPYC).", "Together these used 24 vCPU-hours."]}}